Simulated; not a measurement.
{"formula": "BiSiTe3", "space_group": "R-3", "property": "point defect", "of": {"defect": "I on Te's site"}, "method": {"name": "DD-RSH-CAM supercell at one k-point, with the atoms held where r²SCAN+rVV10 left them after a search in PBEsol, and corrected for its size", "program": "VASP 6.6.1, with our DFT code for the band gap and the permittivities, and pydefect 0.10.1 for the correction", "known_error": "Seventeen donors' levels were 0.19 eV from measured ones on average, but the six deeper than 0.1 eV were 0.4 off and the worst 1.7."}, "notes": ["Charges from +1 to −1 were calculated, in a supercell of 50 atoms whose images lie 11.1 Å apart. There, at one mean-value k-point, away from Γ, VASP relaxed eleven defect structures with PBEsol, and then, with r²SCAN+rVV10, the best at each charge that the defect held. A relaxation stops, often at its first step in the second functional, once it is predicted to gain under 4 meV more in the first or 8 meV in the second, and that gain is counted. One that runs out of steps may have up to 50 meV left. The size correction (after Kumagai and Oba) uses a static permittivity of 10 to 33 by axis.", "VASP then ran DD-RSH-CAM on four of the defect's structures and on the perfect cell, with the atoms held. Those are the states that were stable in r²SCAN or might become so, and the hybrid hasn't tested any other charge. The valence-band top is the perfect cell's highest level, moved by r²SCAN's step from its k-point to the true top, and the gap of 1.2 eV is DD-RSH-CAM's by our DFT code. These values leave out spin–orbit coupling, which narrows the ground state's gap by 0.73 eV. DD-RSH-CAM's share of exact exchange falls from 100% at short range to 8% at long range, which is the inverse of the crystal's electronic permittivity, and is half way between at 0.4 Å.", "Only the nearest neighbours are listed, so longer bonds may be left out.", "The remaining notes are on the crystal's structure and ground state.", "The ground state's two gaps alone don't show whether spin–orbit coupling has inverted the bands.", "Without spin–orbit coupling, the gap in r²SCAN+rVV10 of a compound of Pb, Bi or Po can be far wider than the real one, as it is in PbTe and Bi₂Te₃.", "With spin–orbit coupling a gap in r²SCAN+rVV10 is usually too narrow, unless the bands are inverted, so it needn't be nearer the real one than the gap without."], "caution": "Some of these results are doubtful; see the notes after them.", "structure": {"cell": {"a": 7.302, "c": 21.84}, "sites": [["Bi", "6c", 0, 0, 0.1671], ["Si", "6c", 0, 0, 0.4471], ["Te", "18f", 0.002, 0.3272, 0.591]], "relaxed_in": "r²SCAN+rVV10", "starting_structure": "a calculated one from the Open Quantum Materials Database"}, "values": {"host_band_gap_eV": 1.23, "stable_charges": [1, -1], "further_charges_may_be_stable": true, "transition_levels": [{"charges": "+1/-1", "above_valence_band_eV": 1.14, "below_conduction_band_eV": 0.09}]}, "ground_state": {"method": "r²SCAN+rVV10", "program": "our DFT code", "energy_above_hull_meV_per_atom": 0, "magnetic_order": "none"}, "notes_on_the_results": {"notes": ["As the Fermi level rises through the gap, the defect's charge goes from +1 to −1. (+1/−1) lies 1.14 eV above the valence-band top and 0.09 eV below the conduction-band bottom. It takes more than one electron at once, but there the charge 0 lies 0.08 eV higher by a hydrogen-like estimate, so near that a negative U isn't shown.", "Counting from the valence-band top, the study from r²SCAN+rVV10's energies, in HSE06's gap of 1.2 eV, has (+1/0) at 1.10 eV; (0/−1) at 1.16 eV. That puts (+1/0) 0.14 eV and (0/−1) 0.07 eV below HSE06's conduction-band bottom. That study's energy at a charge of 0 isn't plain r²SCAN's, whose self-interaction tends to spread a carrier. The trapped electron's energy is taken from its orbital, as calculated in the same structure without that carrier.", "At a charge of +1, it has 1 Si at 2.57 Å, where Te had 1 Si at 2.52 Å. At a charge of −1, it has 2 Bi at 3.08 to 3.20 Å and 1 Si at 3.08 Å, where Te had 1 Si at 2.52 Å and 2 Bi at 3.16 Å, and lies 0.7 Å off the site, and 2 Si atoms have moved 0.8 Å off their sites.", "A charge of 0 came out stable in r²SCAN, and here its energy is only an estimate, so the level that skips it may be false.", "The level (+1/−1) lies so near the conduction-band bottom that the charge −1 may not be stable."]}, "run_times": {"this_property": ["Our DFT code, r²SCAN DFPT permittivity and Born charges with their ground state (10 atoms, 81 k-points, further k-points of its own for the field's response): 1.7 min on 16 vCPUs (AMD EPYC).", "Our DFT code, RPA@r²SCAN dielectric matrix at one q-point with its ground state (10 atoms, 4 k-points, 1,402 empty bands, 150 eV screening cutoff): 40 s on 16 vCPUs (AMD EPYC).", "Our DFT code, DD-RSH-CAM single point (10 atoms, 4×4×4 k-mesh): 1.7 min on 16 vCPUs (AMD EPYC).", "Our DFT code, DD-RSH-CAM's screened stand-in single point with band energies (10 atoms, 4×4×4 k-mesh, bands at 2 k-points): 2.4 min on 16 vCPUs (AMD EPYC).", "Our DFT code, r²SCAN single point, 2 runs (10 atoms): 7 s (32 k-points) and 12 s (5×5×5 k-mesh) on 4 vCPUs (AMD EPYC).", "Our DFT code, r²SCAN single point with band energies, 3 runs (10 atoms): from 7 s (32 k-points, bands at 4 k-points) to 21 s (32 k-points, bands at 51 k-points) on 4 vCPUs (AMD EPYC), summing to 38 s.", "Our DFT code, HSE06 single point with band energies (10 atoms, 4×4×4 k-mesh, bands at 2 k-points): 1.7 min on 16 vCPUs (AMD EPYC).", "Our DFT code, r²SCAN DFPT Γ-point phonons, permittivity and Born charges with their ground state (10 atoms, 81 k-points, further k-points of its own for the field's response): 97 s on 16 vCPUs (AMD EPYC).", "pydefect, finite-size charge corrections, 26 runs: 2 to 5 s each on 4 vCPUs (AMD EPYC), summing to 71 s.", "Its runs, timed or not, include those on the perfect crystal, and the semilocal search for the defect's structures."]}}